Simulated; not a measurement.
{"formula": "K2CrO4", "space_group": "Pnma", "property": "the optical frequencies, with the atoms that move in each", "method": {"name": "lattice dynamics at Γ, starting from the crystal as relaxed in r²SCAN+rVV10", "program": "our DFT code", "run_in": "r²SCAN+rVV10", "as_run": ["Our DFT code calculated the vibrations at Γ from displacements in r²SCAN+rVV10, for the relaxed crystal."], "in_general": "The harmonic frequencies at the zone centre of the primitive cell are calculated in the ground state's own method and magnetic order, for a metal or an insulator. They leave out the longitudinal shift, anharmonicity and the rest of the zone, so they can't show that a crystal is stable. Against 15 or more crystals' measurements, r²SCAN's and HSE06's highest frequency was typically 2 or 3% off, more if soft. Our DFT code gives the force constants, or VASP the forces on displaced atoms, from which our own scripts take them. The scripts impose the crystal's symmetry and the acoustic sum rule, and find the modes."}, "notes": ["Our DFT code calculated the vibrations at Γ from displacements in r²SCAN+rVV10, for the relaxed crystal."], "structure": {"cell": {"a": 7.587, "b": 5.771, "c": 10.234}, "sites": [["K", "4c", 0.0179, 0.25, 0.1963], ["K", "4c", 0.337, 0.25, 0.9104], ["Cr", "4c", 0.2688, 0.25, 0.5768], ["O", "4c", 0.2045, 0.25, 0.4234], ["O", "4c", 0.4842, 0.25, 0.5861], ["O", "8d", 0.1893, 0.0184, 0.6485]], "relaxed_in": "r²SCAN+rVV10", "starting_structure": "a measured one from the Crystallography Open Database"}, "values": {"lowest_optical_vibration_at_Γ_in_cm⁻¹": 37, "highest_vibration_at_Γ_without_the_longitudinal_shift_in_cm⁻¹": 983}, "notes_on_the_results": {"notes": ["Optical vibrations at Γ in cm⁻¹, each with the element that has the largest share of its kinetic energy: 37 (55% O), 45 (54% O), 59 (53% O), 59 (76% O), 63 (37% K), 67 (91% O), 70 (67% O), 75 (51% K), 75 (60% O), 89 (61% O), 91 (35% O), 92 (79% K), 93 (43% O), 99 (43% O), 100 (72% K), 104 (79% K), 104 (65% K), 104 (80% O), 113 (70% K), 116 (75% O), 121 (39% O), 122 (46% O), 122 (64% K), 123 (90% O), 124 (75% K), 128 (88% K), 130 (71% O), 130 (55% O), 131 (66% K), 134 (76% O), 144 (52% K), 145 (91% K), 149 (58% K), 150 (51% K), 153 (76% K), 155 (55% K), 155 (66% K), 155 (62% K), 168 (82% K), 169 (71% K), 172 (90% K), 182 (66% K), 189 (62% K), 194 (76% K), 194 (86% K), 353 (100% O), 356 (99% O), 359 (100% O), 360 (99% O), 361 (99% O), 363 (100% O), 365 (99% O), 372 (99% O), 397 (76% O), 400 (76% O), 401 (75% O), 402 (77% O), 403 (78% O), 404 (77% O), 405 (78% O), 409 (78% O), 416 (78% O), 419 (80% O), 420 (81% O), 421 (78% O), 912 (79% O), 916 (95% O), 917 (99% O), 917 (99% O), 920 (87% O), 926 (66% O), 926 (66% O), 926 (66% O), 928 (66% O), 930 (67% O), 931 (72% O), 933 (67% O), 948 (67% O), 950 (67% O), 965 (67% O), 983 (69% O). In a polar crystal these are the transverse frequencies.", "Each element's frequency in cm⁻¹, if one of its atoms moved in every primitive cell, all in step, with the other atoms held, as a root mean square over sites and directions: K 136, Cr 579 and O 525. The root mean square of all the frequencies at Γ, with the three acoustic ones as zero, is 459 cm⁻¹."]}, "run_times": {"this_calculation": ["Our DFT code, r²SCAN+rVV10 finite-difference Γ-point phonons with their ground state (28 atoms, 24 k-points): 50 min on 16 vCPUs (Intel Xeon)."]}}